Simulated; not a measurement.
{"series": "Knocking F, kicked with any ligands of its own, off bare Al(100), along the normal, after a modification (added F)", "what_changes": "the coverage, and with it the site", "about": "These values are gathered from the members' own records, and the series may have further members that aren't given here. A pair of members is compared in the methods that have both. The methods disagree on it if two put it in opposite orders, each by more than any stated margin, and it's otherwise too close to tell if one is within that margin. Signs are counted likewise. A percentage is null where the mean size is within the margin. Agreement between methods doesn't show that they're right.", "quantities": [{"quantity": "the least kick that takes it off, in eV", "methods_and_checks": ["Molecular dynamics in r²SCAN in VASP, on few k-points, with each threshold found to within 3%. Where surfaces are compared, each has one site, chosen for its few bonds to the host, and beside a foreign atom if any is. It needn't be the easiest site. A group's atoms all get the same velocity, and the threshold for a recoil of just one of them could be quite different. A sample was searched again in other functionals. Three thresholds in r²SCAN were checked against electron-beam damage. A threshold's largest part is the energy to free an atom, which was checked by 24 elements' cohesive energies, without zero-point or spin–orbit terms. In r²SCAN those are a mean of 0.36 eV (6%) off, and the differences between elements 0.51 eV (25%), of which 94% have the right sign. The three thresholds meet the marks that were set beforehand, but those differences miss theirs, of 20%, so a comparison between elemental solids is rough."], "members": [{"member": "1 in the cell, or 0.8 per nm²: F from atom 80, with 2 bonds to Al", "note": "Its own record lists doubts.", "r²SCAN": 5.77}, {"member": "4 in the cell, or 3.1 per nm²: F from atom 83, with 1 bond to Al", "r²SCAN": 8.03}, {"member": "8 in the cell, or 6.3 per nm²: F from atom 85, with 1 bond to Al", "r²SCAN": 8.03}, {"member": "12 in the cell, or 9.4 per nm²: F from atom 85, with 1 bond to Al", "r²SCAN": 8.33, "PBEsol": 8.38, "RPBE": 7.85}, {"member": "16 in the cell, or 12.6 per nm²: F from atom 46, with 2 bonds to Al", "note": "Its own record lists doubts.", "r²SCAN": 9.4}, {"member": "24 in the cell, or 18.9 per nm²: F from atom 54, with 1 bond to Al", "r²SCAN": 8.92}, {"member": "32 in the cell, or 25.1 per nm²: F from atom 46, with 2 bonds to Al", "note": "Its own record lists doubts.", "r²SCAN": 9.48}]}, {"quantity": "the frozen removal energy, in eV", "methods_and_checks": ["In VASP, on few k-points. The energy to take the kicked atoms far away with every atom frozen, theirs and the slab's, as single points on the r²SCAN structure. The slab and the free atoms are each neutral, and each the lowest that a few starting spins led to. The other methods start from r²SCAN's electronic states, and only rVV10 has long-range dispersion. Nothing relaxes, so it's more than a desorption energy. It can't be measured."], "members": [{"member": "1 in the cell, or 0.8 per nm²: F from atom 80, with 2 bonds to Al", "note": "Its own record lists doubts.", "r²SCAN": 5.24, "r²SCAN+rVV10": 5.29, "PBEsol": 5.51, "RPBE": 4.84}, {"member": "4 in the cell, or 3.1 per nm²: F from atom 83, with 1 bond to Al", "r²SCAN": 7.02, "r²SCAN+rVV10": 7.03, "PBEsol": 7.24, "RPBE": 6.73}, {"member": "8 in the cell, or 6.3 per nm²: F from atom 85, with 1 bond to Al", "r²SCAN": 7.19, "r²SCAN+rVV10": 7.21, "PBEsol": 7.36, "RPBE": 6.86}, {"member": "12 in the cell, or 9.4 per nm²: F from atom 85, with 1 bond to Al", "r²SCAN": 7.16, "r²SCAN+rVV10": 7.18, "PBEsol": 7.35, "RPBE": 6.85}, {"member": "16 in the cell, or 12.6 per nm²: F from atom 46, with 2 bonds to Al", "note": "Its own record lists doubts.", "r²SCAN": 7.95, "r²SCAN+rVV10": 8.0, "PBEsol": 8.05, "RPBE": 7.35}, {"member": "24 in the cell, or 18.9 per nm²: F from atom 54, with 1 bond to Al", "r²SCAN": 7.22, "r²SCAN+rVV10": 7.25, "PBEsol": 7.41, "RPBE": 6.91}, {"member": "32 in the cell, or 25.1 per nm²: F from atom 46, with 2 bonds to Al", "note": "Its own record lists doubts.", "r²SCAN": 7.92, "r²SCAN+rVV10": 7.98, "PBEsol": 8.03, "RPBE": 7.31}], "agreement": {"margin": 0.1, "all methods": {"on_each_member's_sign": {"agree": 7, "disagree": 0}, "on_each_pair's_order": {"agree": 17, "disagree": 0, "too_close_to_tell": 4}}, "r²SCAN+rVV10 against r²SCAN": {"on_each_member's_sign": {"agree": 7, "disagree": 0}, "on_each_pair's_order": {"agree": 17, "disagree": 0, "too_close_to_tell": 4}, "mean_difference": 0.0343, "mean_absolute_difference_as_percent_of_the_mean_size": 0.5, "mean_absolute_difference_in_changes_between_members_as_percent_of_their_mean_size": 2.4}, "PBEsol against r²SCAN": {"on_each_member's_sign": {"agree": 7, "disagree": 0}, "on_each_pair's_order": {"agree": 17, "disagree": 0, "too_close_to_tell": 4}, "mean_difference": 0.179, "mean_absolute_difference_as_percent_of_the_mean_size": 2.5, "mean_absolute_difference_in_changes_between_members_as_percent_of_their_mean_size": 7.5}, "RPBE against r²SCAN": {"on_each_member's_sign": {"agree": 7, "disagree": 0}, "on_each_pair's_order": {"agree": 17, "disagree": 0, "too_close_to_tell": 4}, "mean_difference": -0.407, "mean_absolute_difference_as_percent_of_the_mean_size": 5.7, "mean_absolute_difference_in_changes_between_members_as_percent_of_their_mean_size": 16.3}}}]}